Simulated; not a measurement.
{"property": "core-level binding energies and their shifts (XPS)", "surface": "bare monoclinic HfO₂(-111)", "species": "MoOCl4 (tetrachlorooxomolybdenum), adsorbed whole. Its Mo is bonded to 1 O of the surface; 2 of its Cl are each bonded to 1 Hf of the surface.", "structure_from": "r²SCAN+rVV10 in our DFT code relaxed it, after a search with a learned potential. It's the lowest structure found in which the adsorbate stays whole, and its reactions, which may lead lower, weren't searched for. In that functional it lies at -3.11 eV from the clean slab and the free adsorbate.", "series": ["Core levels after adsorption of compounds of Mo on bare monoclinic HfO₂(-111), changing the ligands", "Core levels after adsorption of MoOCl4 on bare oxides, changing the oxide", "Core levels after adsorption of MoOCl4 on monoclinic HfO₂(-111), changing how the surface is ended"], "slab": "The slab was cut from the bulk crystal, with 3 trilayers, of which the lowest is held. Its back is bare and relaxed. Here its cell has 73 O, 36 Hf, Mo and 4 Cl in all, on 1.31 nm², which makes 0.76 of the added species per nm².", "definition": "A binding energy is the energy that takes one electron out of that atom's core shell, with the other electrons relaxed and the nuclei held, as in the main line of an X-ray photoelectron spectrum (XPS). It counts from the clean face's vacuum level, with the substrate's own lines held where they are on the clean face, as spectra are aligned in practice. A measured spectrum counts from the sample's Fermi level, and so lies several eV lower, so it's the distances between the lines here, the substrate's included, that compare with one. A shift is this line less the other, so that a positive one is a higher binding energy. Its initial-state part is the change in the depth of the shell's Kohn–Sham level without a hole, and its final-state part is the rest, which is negative where the hole is better screened. Satellites, multiplets and vibrations are left out.", "method": "Plane-wave PAW DFT in VASP 6.6.1, in r²SCAN, HSE06 and PBEsol, all on that one structure, with a cutoff of 450 eV, real-space projectors, Gaussian smearing of 0.05 eV, the Γ point, and the Coulomb kernel cut off across the vacuum. The PAW files are O, Hf_sv_GW, Mo_sv and Cl_GW. Each energy is the difference of two self-consistent total energies, with and without the hole (ΔSCF). The hole is spherical and has no spin, and the rest of the core is frozen. The runs have no spin. The electron leaves the slab. Our own classical correction turns the thin slab, with a hole in every cell, into a thick solid with one hole. It treats the hole as a charge in a layered dielectric (after Komsa and Pasquarello, Phys. Rev. Lett. 110, 095505, 2013), whose permittivity is the slab's own answer to a field in r²SCAN. With a hole the bands' fillings are held, with few or no empty bands, so VASP's warnings of too few bands and of their order are expected. The energy is minimised until a step gains under 3 meV, or for at most 16 steps (twice, if those still gain over 30), in PBEsol from the ground state's orbitals, and then in each other functional from the last one's. That aims at the state which grows out of the ground state, though where the hole pulls an empty level down, electrons can drift into it. Charges are Bader's, from critic2, and count the hole's own. They're only a rough guide to a shift, since a hole makes its atom's basin swell, and the border between two atoms of one element moves easily. So a species' gain of Bader electrons overstates what the hole draws from the slab, most of all where its atom is bonded to the surface. A bond here is a distance within about 0.4 Å of the sum of two covalent radii.", "scale": "", "known_errors": "Our lab check was on OH, water and small molecules on oxides, half of them on TiO₂. r²SCAN missed 14 measured shifts between two lines of one element in one sample by 0.30 eV on average, or 11% of their mean size (HSE06 by 0.31 eV and PBEsol by 0.29 eV), and by 1.1 at most, and had the right sign in 14 of the 14 of 0.2 eV or more. It missed 4 distances between lines of unlike elements by 0.34 eV on average, or 0.16% (HSE06 by 0.26 eV and PBEsol by 0.53 eV), and by 0.5 at most. That met our own marks. It had no case like this one, with such a species on this sort of substrate, so these values' errors may be larger. A transition metal's own line in a compound is less sure: r²SCAN missed 6 measured shifts of Ti, Cr, Fe and Co between gases by 0.45 eV on average, or 18% (HSE06 by 0.30 eV). The scale of Mo and Hf is set in a metallic crystal, and carries over to other materials less well. On such scales r²SCAN's binding energies of gases were off from measurements by -0.1 to +0.1 eV for Sn, -1.2 to -0.3 eV for Ti, -1.1 to -0.3 eV for Cr, +0.3 to +0.4 eV for Fe and +0.2 to +0.9 eV for Co (at most 0.3%), and no other element was tested. A distance between such a line and another element's has that error too, and shifts between like compounds should be surer. On the molecules by which we chose the PAW files, r²SCAN's shifts differed on average from those of all-electron PySCF, whose whole core relaxes, by 0.17 eV for Mo (3%; 4 molecules; 0.04 eV in the final-state part alone), 0.09 eV for Cl (3%; 7 molecules; 0.03 eV in the final-state part alone), 0.03 eV for O (2%; 8 molecules; 0.05 eV in the final-state part alone) and 0.04 eV for Hf (2%; 3 molecules; 0.25 eV in the final-state part alone). In tests on a few insulators and semiconductors, a line moved by 0.03 eV on average and 0.16 at most with the holes twice as far apart, at the same coverage (21 holes, in PBEsol); by 0.03 eV on average and 0.10 at most with a thicker slab (9 holes, in PBEsol); by 0.01 eV on average and 0.08 at most with a finer k-mesh (15 holes, in PBEsol); by 0.03 eV on average and 0.13 at most with a cutoff of 600 eV and exact projectors (9 holes, in r²SCAN). Between our thin slabs of one compound, the distance of the substrate's own lines from each other varies by up to about 0.4 eV (0.7 in SrTiO₃). No shift of a surface species from a free molecule was checked against measurements, and such a one also has the error of the face's vacuum level. The lines are for this coverage, and include the field of the species in the other cells. In three PBEsol tests outside metals, a quarter of the coverage moved a line by 0.14 to 0.37 eV, or 14 to 27% of the species' change to the vacuum level. A line also depends on its structure: bonds 0.02 Å shorter moved one molecule's Hf 4f by 0.22 eV.", "substrate": {"about": "Its own lines are of a hole on one atom near the clean slab's middle, which is only 4 Å under its outermost atoms, moved by their initial-state shifts to the mean of that element's atoms there.", "binding_energy_eV": {"Hf 4f7/2": {"r²SCAN": 21.57, "HSE06": 21.54, "PBEsol": 21.24}, "O 1s": {"r²SCAN": 535.48, "HSE06": 535.48, "PBEsol": 535.65}}, "standard_deviation_of_those_atoms'_levels_in_r²SCAN_eV": {"Hf": 0.1, "O": 0.33}, "electronic_permittivity_in_the_slab's_middle_in_r²SCAN": 4.5, "change_of_the_vacuum_level_from_the_clean_face's_in_r²SCAN_eV": 0.69}, "lines": [{"line": "Mo 3d5/2", "atom": "Mo1", "which_is": "Mo in MoOCl4, bonded to O and 4 Cl, and to O of the surface", "atoms_like_it_with_itself": 1, "bond_lengths_ang": {"O": [1.66], "Cl": [2.28, 2.28, 2.6, 2.69], "surface O": [1.84]}, "height_over_the_clean_face's_outermost_heavy_atom_ang": 1.9, "rerun": "So r²SCAN and HSE06 were run again from r²SCAN's own ground state, which stops sooner, with less of that transfer, and those are the values here. Where a transfer is real, the first value may be the better one. PBEsol's correction for the images takes the new dipole too. At first r²SCAN gave 237.83 eV.", "doubt": "Its energy was slow to settle, probably as electrons drifted into a level that the hole pulls down. So every functional's value may include some or all of that transfer, and a measured line may be split, or lie higher. The functionals differ by over 1 eV, which is far more than usual.", "binding_energy_eV": {"r²SCAN": 237.92, "HSE06": 238.77, "PBEsol": 237.34}, "shifts": [{"from": "free MoOCl4's Mo bonded to O and 4 Cl", "eV": {"r²SCAN": -2.16, "HSE06": -2.02, "PBEsol": -2.19}, "initial-state_part_in_r²SCAN_eV": -0.71, "final-state_part_in_r²SCAN_eV": -1.45}], "in_r²SCAN": {"bader_charge_without_and_with_the_hole_e": [2.5, 2.13], "species'_gain_of_bader_electrons_with_the_hole": 0.52, "correction_for_the_hole's_images_already_included_eV": 2.59}}, {"line": "Cl 2p3/2", "atom": "Cl2", "which_is": "Cl in MoOCl4, bonded to Mo, and to Hf of the surface", "atoms_like_it_with_itself": 1, "bond_lengths_ang": {"Mo": [2.69], "surface Hf": [2.54]}, "height_over_the_clean_face's_outermost_heavy_atom_ang": 1.6, "binding_energy_eV": {"r²SCAN": 203.48, "HSE06": 203.54, "PBEsol": 203.53}, "shifts": [{"from": "free MoOCl4's Cl bonded to Mo", "eV": {"r²SCAN": -2.31, "HSE06": -2.3, "PBEsol": -2.28}, "initial-state_part_in_r²SCAN_eV": -1.53, "final-state_part_in_r²SCAN_eV": -0.78}], "in_r²SCAN": {"bader_charge_without_and_with_the_hole_e": [-0.66, 0.03], "species'_gain_of_bader_electrons_with_the_hole": 0.19, "correction_for_the_hole's_images_already_included_eV": 2.61}}, {"line": "Cl 2p3/2", "atom": "Cl3", "which_is": "Cl in MoOCl4, bonded to Mo, and to Hf of the surface", "atoms_like_it_with_itself": 1, "bond_lengths_ang": {"Mo": [2.6], "surface Hf": [2.65]}, "height_over_the_clean_face's_outermost_heavy_atom_ang": 1.3, "binding_energy_eV": {"r²SCAN": 203.76, "HSE06": 203.81, "PBEsol": 203.79}, "shifts": [{"from": "free MoOCl4's Cl bonded to Mo", "eV": {"r²SCAN": -2.03, "HSE06": -2.03, "PBEsol": -2.02}, "initial-state_part_in_r²SCAN_eV": -1.13, "final-state_part_in_r²SCAN_eV": -0.9}], "in_r²SCAN": {"bader_charge_without_and_with_the_hole_e": [-0.64, 0.03], "species'_gain_of_bader_electrons_with_the_hole": 0.18, "correction_for_the_hole's_images_already_included_eV": 2.58}}, {"line": "O 1s", "atom": "O4", "which_is": "O in MoOCl4, bonded to Mo", "atoms_like_it_with_itself": 1, "bond_lengths_ang": {"Mo": [1.66]}, "height_over_the_clean_face's_outermost_heavy_atom_ang": 2.0, "doubt": "Its energy was slow to settle, probably as electrons drifted into a level that the hole pulls down. So every functional's value may include some or all of that transfer, and a measured line may be split, or lie higher. ", "binding_energy_eV": {"r²SCAN": 536.79, "HSE06": 536.97, "PBEsol": 536.77}, "shifts": [{"from": "the substrate's own line", "eV": {"r²SCAN": 1.3, "HSE06": 1.48, "PBEsol": 1.12}, "initial-state_part_in_r²SCAN_eV": 1.83, "final-state_part_in_r²SCAN_eV": -0.53}, {"from": "free MoOCl4's O bonded to Mo", "eV": {"r²SCAN": -2.33, "HSE06": -2.26, "PBEsol": -2.34}, "initial-state_part_in_r²SCAN_eV": -1.0, "final-state_part_in_r²SCAN_eV": -1.33}], "in_r²SCAN": {"bader_charge_without_and_with_the_hole_e": [-0.69, -0.5], "species'_gain_of_bader_electrons_with_the_hole": 0.31, "correction_for_the_hole's_images_already_included_eV": 2.65}}, {"line": "Cl 2p3/2", "atom": "Cl5", "which_is": "Cl in MoOCl4, bonded to Mo", "atoms_like_it_with_itself": 1, "bond_lengths_ang": {"Mo": [2.28]}, "height_over_the_clean_face's_outermost_heavy_atom_ang": 4.0, "doubt": "Its energy was slow to settle, probably as electrons drifted into a level that the hole pulls down. So every functional's value may include some or all of that transfer, and a measured line may be split, or lie higher. ", "binding_energy_eV": {"r²SCAN": 203.8, "HSE06": 203.92, "PBEsol": 203.83}, "shifts": [{"from": "free MoOCl4's Cl bonded to Mo", "eV": {"r²SCAN": -1.99, "HSE06": -1.92, "PBEsol": -1.98}, "initial-state_part_in_r²SCAN_eV": -0.84, "final-state_part_in_r²SCAN_eV": -1.15}], "in_r²SCAN": {"bader_charge_without_and_with_the_hole_e": [-0.43, 0.12], "species'_gain_of_bader_electrons_with_the_hole": 0.32, "correction_for_the_hole's_images_already_included_eV": 2.8}}, {"line": "Cl 2p3/2", "atom": "Cl6", "which_is": "Cl in MoOCl4, bonded to Mo", "atoms_like_it_with_itself": 1, "bond_lengths_ang": {"Mo": [2.28]}, "height_over_the_clean_face's_outermost_heavy_atom_ang": 2.4, "binding_energy_eV": {"r²SCAN": 204.29, "HSE06": 204.36, "PBEsol": 204.26}, "shifts": [{"from": "free MoOCl4's Cl bonded to Mo", "eV": {"r²SCAN": -1.5, "HSE06": -1.47, "PBEsol": -1.55}, "initial-state_part_in_r²SCAN_eV": -0.46, "final-state_part_in_r²SCAN_eV": -1.04}], "in_r²SCAN": {"bader_charge_without_and_with_the_hole_e": [-0.45, 0.11], "species'_gain_of_bader_electrons_with_the_hole": 0.23, "correction_for_the_hole's_images_already_included_eV": 2.72}}, {"line": "Hf 4f7/2", "atom": "Hf7", "which_is": "surface Hf bonded to 6 O, and to Cl of the species", "atoms_like_it_with_itself": 2, "bond_lengths_ang": {"O": [2.09, 2.12, 2.12, 2.13, 2.15, 2.21], "species Cl": [2.65]}, "height_over_the_clean_face's_outermost_heavy_atom_ang": -1.3, "binding_energy_eV": {"r²SCAN": 21.62, "HSE06": 21.62, "PBEsol": 21.27}, "shifts": [{"from": "the substrate's own line", "eV": {"r²SCAN": 0.06, "HSE06": 0.08, "PBEsol": 0.03}, "initial-state_part_in_r²SCAN_eV": 0.06, "final-state_part_in_r²SCAN_eV": 0.0}], "in_r²SCAN": {"bader_charge_without_and_with_the_hole_e": [2.63, 2.75], "range_of_the_like_atoms'_initial-state_shifts_from_this_one_eV": [0.0, 0.06], "correction_for_the_hole's_images_already_included_eV": 2.33}}, {"line": "O 1s", "atom": "O8", "which_is": "surface O bonded to 2 Hf, and to Mo of the species", "atoms_like_it_with_itself": 1, "bond_lengths_ang": {"Hf": [2.18, 2.32], "species Mo": [1.84]}, "height_over_the_clean_face's_outermost_heavy_atom_ang": 0.1, "binding_energy_eV": {"r²SCAN": 536.24, "HSE06": 536.26, "PBEsol": 536.33}, "shifts": [{"from": "the substrate's own line", "eV": {"r²SCAN": 0.75, "HSE06": 0.78, "PBEsol": 0.68}, "initial-state_part_in_r²SCAN_eV": 1.07, "final-state_part_in_r²SCAN_eV": -0.32}], "in_r²SCAN": {"bader_charge_without_and_with_the_hole_e": [-1.1, -0.74], "correction_for_the_hole's_images_already_included_eV": 2.59}}], "agreement_of_the_functionals": {"shifts_whose_sign_they_agree_on": 8, "shifts_whose_sign_they_disagree_on": 0, "other_shifts_within_0.1_eV_of_zero_in_one_or_more": 1, "their_mean_span": "0.10 eV, or 7% of the shifts' mean size"}, "clean_face's_top_atoms'_binding_energies_in_r²SCAN_eV": ["O bonded to 2 Hf, 0.0 Å deep: 534.35", "Hf bonded to 6 O, 1.4 Å deep: 21.67", "O bonded to 3 Hf, 0.5 Å deep: 535.17", "Hf bonded to 7 O, 1.4 Å deep: 21.33", "O bonded to 4 Hf, 2.2 Å deep: 535.37", "O bonded to 3 Hf, 1.0 Å deep: 535.04", "O bonded to 3 Hf, 2.5 Å deep: 535.28"], "structure": {"about": "In Å, with z along the outward normal. The atoms with lines are numbered, and the rest of the species and the slab's nearest atoms follow.", "cell_ang": [[11.87, 0.0, 0.0], [-4.945, 11.033, 0.0], [0.0, 0.0, 23.0]], "atoms": ["Mo1 0.00 0.00 0.00", "Cl2 -2.57 0.76 -0.24", "Cl3 0.58 2.46 -0.61", "O4 1.64 -0.28 0.08", "Cl5 -0.32 0.92 2.07", "Cl6 -0.74 -2.08 0.55", "Hf7 1.00 2.78 -3.21", "O8 -0.38 -0.17 -1.79", "O -1.00 2.19 -3.11", "O 1.43 0.80 -3.83", "O -0.13 4.56 -3.01", "O 2.20 4.35 -4.00", "O 3.00 2.37 -2.55", "Hf 0.53 -1.18 -3.50", "O 0.64 2.73 -5.38", "Hf -2.31 0.67 -2.76", "O -1.26 -0.32 -4.28", "O 2.30 -1.23 -2.41", "O -0.72 -2.72 -2.92", "O -3.36 2.55 -2.42", "O -3.36 -1.32 -2.49", "Hf 1.79 0.93 -5.92", "Hf -2.13 4.04 -3.10", "Hf 1.94 4.33 -6.15", "Hf 4.08 4.28 -2.81", "Hf 1.09 6.23 -3.32", "Hf 3.50 0.35 -3.06", "O 3.07 2.49 -6.10"]}, "run_times": ["the ground state of a slab in VASP, in PBEsol and then r²SCAN and then HSE06, with its answer to a field (114 atoms): 2,957 s on 16 vCPUs (Intel Xeon).", "a core hole of a slab in VASP, in PBEsol and then r²SCAN and then HSE06, 8 runs (114 atoms): 1,969 to 3,595 s each on 16 vCPUs (AMD EPYC, Intel Xeon).", "a core hole of a slab in VASP, in r²SCAN and then HSE06 (114 atoms): 2,578 s on 16 vCPUs (AMD EPYC)."]}